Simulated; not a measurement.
{"fragment": "AlCl2", "formula": "AlCl2", "face": "RuAl(110)", "about": "Part of a network of reactions for the thermal atomic layer deposition of RuAl on itself. The slab was cut from the crystal at rev-vdW-DF2's lattice (a = 2.993 Å), and is 6.3 Å thick, with its lowest 50% of atoms held and Al and Ru outermost. In rev-vdW-DF2 its surface energy is 42% above that of the lowest face that was tried, (100), at chemical potentials midway between those of the film's equilibria with its two neighbouring solids. In rev-vdW-DF2's tests of this slab with Cl, CO and an adatom, a finer k-mesh than the energies' moved an energy of adsorption by up to 0.007 eV (0.4%), a wider cell (where the site was the same) by 0.01 eV (0.6%), and more held layers by 0.05 eV (2.7%), where the percentages are of those energies' mean size. The clean slab has no moment in rev-vdW-DF2, but r²SCAN+rVV10 has a magnetic state that is 1 meV an atom lower, which isn't used.", "method": "Plane-wave PAW DFT. rev-vdW-DF2 made the structures and vibrations, from starts that learned potentials proposed, and r²SCAN+rVV10, optB88-vdW and RPBE are single points on those structures. optB88-vdW is close kin to rev-vdW-DF2, so their agreement shows little, and RPBE has no dispersion, so it binds large fragments too weakly. A star marks what is adsorbed. Each fragment is alone in its cell on a clean face, where a film that grows is crowded and rough. Energies are electronic, with no zero-point energy unless they say so. The slab is Al32Ru32, with its lowest 32 atoms held, in a cell of 1.01 nm² by 22.5 Å, with a dipole correction. Its k-mesh is 2×2 shifted for structures and 3×3 for energies, which are extrapolated from a Gaussian smearing of 0.2 eV. Each energy had a search for lower electronic states. rev-vdW-DF2's also tested for a magnet, and the other methods have spin only where it found one. Free molecules and solids were relaxed in rev-vdW-DF2 too, in cells and meshes of their own, and each method has one cutoff for them and the slab. Atoms count as bonded within 1.22 times the sum of their covalent radii plus 0.1 Å, and hollows of different stacking aren't told apart. Wavenumbers are with the slab held still, so by the reduced mass the stretch of a bond to one of its atoms is too low, by up to about half where that atom is much the lighter.", "search": "The learned potential PET-MAD relaxed 112 starts, which were made by docking it at random sites. It then tried 64 changes to the lowest. Another learned potential relaxed 144 more starts. DFT relaxed 4 of the proposed structures.", "known_errors": ["Against 9 binding energies of H, O and small molecules on Ru, Rh and Ir, derived from measurements, the mean absolute error was 0.33 eV (29% of the mean size) in rev-vdW-DF2, 0.49 (43%) in r²SCAN+rVV10, 0.33 (29%) in optB88-vdW and 0.29 (25%) in RPBE. In rev-vdW-DF2, all of them were too strong. RPBE's error is mostly that of NH₃ and two alkanes, which it binds too weakly or not at all. In rev-vdW-DF2, 7 differences between them of over 0.2 eV (0.61 on average) were 25% off, and 100% had the right sign. So rev-vdW-DF2 missed our pass mark (0.2 eV and 25%, with differences under 50% off and 85% right in sign). Trends between faces are barely tested. No measured case had a halogen, a precursor or a large ligand, or was on Mo or a compound.", "In all 26 whole reactions that were checked against tabulated enthalpies (of metal halides, carbonyls and RuO₄), all four methods put the way from the gaseous precursor to the film too far uphill, by a mean 1.6 to 1.9 eV a molecule (47% to 57% of the mean size). Their spread doesn't show this error, and how it's shared among the steps is unknown.", "A random 75 early fragments were searched again, about three times as hard and from another seed. In rev-vdW-DF2 that found a state over 0.1 eV lower (3% of a mean formation energy) in 6 of them, by at most 0.8 eV. The larger ones among them had had about 50 to 65 starts on PET-MAD, where later ones have 112."], "first_starts_that_became_something_else_on_PET-MAD": {"AlCl* + Cl*": 33}, "formation_energy_eV": {"reaction": "Al(solid) + 2 HCl(g) → AlCl2* + H2(g)", "rev-vdW-DF2": -3.87, "r²SCAN+rVV10": -4.13, "optB88-vdW": -4.06, "RPBE": -3.16, "range": "0.97 eV, 25% of their mean size (0.26 eV without RPBE)", "signs": "agree"}, "in_rev-vdW-DF2": {"bonded": "Al to 2 Al and 2 Ru; Cl to 1 Ru", "bonds_to_the_slab_Å": {"Al1–Ru(s)": [2.42, 2.71], "Al1–Al(s)": [2.86, 3.11], "Cl3–Ru(s)": [2.56]}, "own_bonds_Å": {"Al1–Cl2": 2.12, "Al1–Cl3": 2.24}, "bader_charge_e": 0.41, "bader_charges_e": {"Al1": 1.92, "Cl2": -0.8, "Cl3": -0.71}, "work_function_eV": {"clean": 4.91, "with_it": 5.45}, "d_band_centre_of_the_bonded_atoms_when_clean_eV": -0.83, "largest_move_of_a_slab_atom_Å": 0.16, "wavenumbers_cm-1": "23 43 61 78 151 173 213 385 510", "poses_and_their_eV_above_it_on_the_structures_mesh": [["Al to 2 Al and 2 Ru; Cl to 1 Ru", 0.0], ["Al to 2 Al and 1 Ru; Cl to 1 Ru", 0.12]], "structure_Å": "Al1 0.00 0.00 2.06; Cl2 -0.19 1.16 3.83; Cl3 -0.66 -2.06 2.62; Al(s) -1.73 0.85 -0.05; Al(s) 1.69 -1.56 -0.02; Ru(s) 0.89 0.90 0.00; Ru(s) -0.94 -1.64 0.11"}, "run_times": ["a search for a fragment's poses with the learned potential PET-MAD (67 atoms): 322 s on 16 vCPUs (AMD EPYC).", "relaxations with a learned potential, and not DFT (67 atoms): 18 s on one shared H100.", "rev-vdW-DF2 relaxation of a slab, 5 runs (64 to 67 atoms): 22 to 178 s each on 16 vCPUs (AMD EPYC, Intel Xeon).", "rev-vdW-DF2 single point on a slab, with a search for lower electronic states, 3 runs (64 to 67 atoms): 40 to 566 s each on 16 vCPUs (AMD EPYC, Intel Xeon).", "r²SCAN+rVV10 single point on a slab, with a search for lower electronic states, 2 runs (64 to 67 atoms): 60 to 191 s each on 16 vCPUs (AMD EPYC).", "optB88-vdW single point on a slab, with a search for lower electronic states, 2 runs (64 to 67 atoms): 32 to 61 s each on 16 vCPUs (Intel Xeon).", "RPBE single point on a slab, with a search for lower electronic states, 2 runs (64 to 67 atoms): 22 to 23 s each on 16 vCPUs (AMD EPYC, Intel Xeon).", "rev-vdW-DF2 force constants of an adsorbate by finite differences in the DFT code (67 atoms): 168 s on 16 vCPUs (AMD EPYC)."]}